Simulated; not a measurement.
{"formula": "Ba8IrPtAu2", "space_group": "P2/m", "property": "surface energy and work function", "of": {"face": "(0 1 0)", "termination": "half a plane of Ba2Pt, with Ba2Au at 2.40 Å beneath it as cut"}, "method": {"name": "r²SCAN on a slab", "program": "dft", "known_error": "In our r²SCAN tests, work functions were 0.2 eV too low on average and up to 0.7 (37 faces of 16 crystals), and five elements' mean surface energies within 21% of measurement; compounds' are untested."}, "notes": ["The surface stress is rough: in our test on one face of a metal, it went from 0.8 to 1.9 N/m with the mesh and the thickness.", "The cut leaves half of one plane on each side, and a face that ends in a whole plane can have very different values.", "The cut breaks 3.4 Ba–Au (3.26 Å) and 3.4 Ba–Pt (3.18 Å) bonds per nm², for the two new faces together.", "The slab is bare and stoichiometric. A learned potential (PET-OMat) chose its cut and starting positions, from which r²SCAN relaxed it. A reconstruction may have been missed, and no other thickness was tried.", "The values leave out spin–orbit coupling."], "values": {"surface_energy_J_per_m2": 0.51, "work_function_eV": 2.19, "tensile_surface_stress_averaged_over_directions_N_per_m": 0.2, "outer_atoms_move_out_from_slab_middle_A": {"Ba": -0.09, "Pt": -0.43}}, "structure": {"cell": {"a": 7.589, "b": 9.416, "c": 7.656, "beta": 90.67}, "sites": [["Ba", "2m", 0.2726, 0, 0.2946], ["Ba", "2n", 0.2804, 0.5, 0.3019], ["Ba", "4o", 0.2005, 0.2432, 0.8195], ["Ir", "1a", 0, 0, 0], ["Pt", "1b", 0, 0.5, 0], ["Au", "2l", 0.5, 0.2483, 0.5]], "relaxed_in": "r²SCAN", "starting_structure": "a calculated one from the Alexandria database", "slab": {"atoms": 48, "thickness_A": 18.8, "surface_cell": {"a": 7.66, "b": 15.18, "gamma": 90.7}}}, "ground_state": {"method": "r²SCAN", "program": "dft", "energy_above_hull_meV_per_atom": 0, "magnetic_order": "none"}, "notes_on_the_results": {"notes": ["Another cut of this face gives 0.49 J/m², as the mean of its two sides."]}, "run_times": {"this_property": ["The learned potential PET-OMat, first guess at the structure, which DFT may not use (12 atoms): 9 s on 4 vCPUs (AMD EPYC).", "The learned potential PET-OMat, screening and relaxations of candidate slabs, 3 runs (at most 112 atoms): from 48 s (1 face) to 2.4 min (13 faces) on 16 vCPUs, summing to 4.2 min.", "r²SCAN relaxation in a fixed cell, 5 runs (cell with vacuum): from 94 s (24 atoms, 20 k-points, 5 steps) to 2.9 min (24 atoms, 20 k-points, 8 steps) on 16 vCPUs (Intel Xeon), summing to 9.8 min.", "r²SCAN single point, 9 runs: from 38 s (12 atoms, 448 k-points) to 3.0 min (48 atoms, 32 k-points, cell with vacuum) on 16 vCPUs (Intel Xeon), summing to 13 min.", "Together these used 7.3 vCPU-hours.", "These runs were for 5 cuts of its faces together."]}}